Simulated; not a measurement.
{"formula": "CuAlS2", "space_group": "I-42d", "property": "phonon spectrum", "method": {"name": "harmonic phonons by finite displacements in r²SCAN", "program": "The DFT code for the forces and phonopy 4.13 for the interpolation, with our own scripts for the force constants and sums", "known_error": "In our tests of r²SCAN on insulators without moments, the highest optical frequency at Γ, without any longitudinal shift, was typically 1.3% from the measured one (91 crystals) and the entropy at 298 K 1.2% (62), with nine in ten within about 6 and 4%, but one soft polar mode was 30% too low."}, "notes": ["The force constants are from frozen waves at 4 distinct wavevectors, on a superlattice that is at least 10 Å across.", "The LO–TO splitting is from Born charges and ε∞ found by perturbation theory with r²SCAN.", "The optical frequencies at Γ are without the shift of the longitudinal modes.", "The sums over the modes are given whether or not the crystal survives to each temperature, and leave out anharmonicity and thermal expansion.", "An instability between the calculated wavevectors could be missed, as could a weak one to a uniform strain.", "The Debye temperature is that of a Debye spectrum with the same mean frequency, and can lie far from the usual one, which rests on the sound waves.", "The dispersion's lines are in the reciprocal axes of the conventional cell, and run from Γ up to the wave that doubles the primitive cell. A point with * is interpolated, which is least sure for the lowest branches, and can make a real mode imaginary. At ζ = 0 the longitudinal modes have their shift for that direction.", "Wavevectors q are in the reciprocal axes of the conventional cell.", "The remaining notes are on the crystal's structure and ground state.", "r²SCAN puts Cu's and Ag's filled d levels too high, so such a compound's gap is typically 0.6 to 1.1 eV too narrow, and can close."], "values": {"has_imaginary_modes": false, "highest_frequency_cm-1": 492, "optical_frequencies_at_gamma_cm-1": [82, 82, 107, 118, 144, 144, 215, 215, 263, 268, 268, 271, 293, 319, 370, 430, 430, 438, 438, 440, 442], "highest_longitudinal_frequency_at_gamma_cm-1": 492, "frequencies_at_zone_boundary_cm-1": {"q = (1/2, 1/2, 0)": [70, 70, 79, 79, 90, 90, 138, 138, 183, 183, 223, 223, 265, 265, 283, 283, 350, 350, 437, 437, 446, 446, 452, 452], "q = (0, 0, 1)": [72, 72, 88, 88, 94, 94, 137, 137, 198, 198, 208, 208, 262, 262, 277, 277, 346, 346, 434, 434, 448, 448, 470, 470], "q = (1/2, 0, 1/2)": [73, 77, 84, 96, 99, 110, 136, 150, 173, 204, 220, 230, 259, 272, 283, 285, 316, 348, 431, 434, 441, 447, 454, 474]}, "dispersion_cm-1": {"(ζ, 0, 0)": {"ζ = 0": [0, 0, 0, 82, 82, 107, 118, 143, 144, 215, 216, 263, 268, 271, 272, 293, 319, 370, 430, 432, 438, 440, 442, 488], "ζ = 1/4*": [51, 55, 78, 85, 89, 106, 120, 145, 146, 210, 218, 248, 261, 278, 278, 291, 318, 360, 433, 436, 437, 438, 447, 484], "ζ = 1/2*": [73, 80, 82, 91, 105, 114, 129, 150, 167, 204, 220, 236, 256, 277, 281, 282, 317, 347, 433, 434, 440, 450, 452, 473], "ζ = 3/4*": [72, 79, 85, 94, 97, 101, 136, 146, 185, 201, 213, 225, 257, 268, 278, 280, 332, 344, 437, 438, 442, 456, 460, 464], "ζ = 1": [72, 72, 88, 88, 94, 94, 137, 137, 198, 198, 208, 208, 262, 262, 277, 277, 346, 346, 434, 434, 448, 448, 470, 470]}, "(ζ, ζ, 0)": {"ζ = 0": [0, 0, 0, 82, 82, 107, 118, 143, 144, 215, 216, 263, 268, 271, 272, 293, 319, 370, 430, 432, 438, 440, 442, 488], "ζ = 1/8*": [33, 41, 63, 84, 85, 107, 120, 144, 145, 214, 215, 252, 263, 276, 278, 292, 319, 365, 433, 435, 438, 439, 440, 486], "ζ = 1/4*": [58, 70, 78, 85, 103, 106, 126, 145, 151, 206, 216, 237, 257, 279, 281, 289, 324, 359, 435, 437, 438, 440, 444, 477], "ζ = 3/8*": [71, 74, 79, 82, 91, 103, 134, 141, 171, 193, 220, 227, 256, 277, 278, 286, 336, 357, 435, 438, 442, 443, 448, 463], "ζ = 1/2": [70, 70, 79, 79, 90, 90, 138, 138, 183, 183, 223, 223, 265, 265, 283, 283, 350, 350, 437, 437, 446, 446, 452, 452]}, "(0, 0, ζ)": {"ζ = 0": [0, 0, 0, 82, 82, 107, 118, 143, 143, 215, 215, 263, 268, 268, 283, 293, 319, 370, 430, 430, 438, 438, 440, 492], "ζ = 1/4*": [27, 27, 47, 83, 83, 106, 121, 143, 143, 214, 214, 258, 267, 267, 280, 293, 323, 366, 431, 431, 439, 439, 444, 490], "ζ = 1/2*": [51, 51, 80, 83, 83, 103, 135, 141, 141, 212, 212, 245, 265, 265, 276, 289, 330, 359, 432, 432, 443, 443, 452, 486], "ζ = 3/4*": [67, 67, 86, 86, 91, 98, 138, 138, 166, 209, 209, 225, 263, 263, 274, 283, 338, 353, 433, 433, 446, 446, 461, 478], "ζ = 1": [72, 72, 88, 88, 94, 94, 137, 137, 198, 198, 208, 208, 262, 262, 277, 277, 346, 346, 434, 434, 448, 448, 470, 470]}}, "density_of_states": {"bin_width_cm-1": 25, "percent_of_modes": [0, 1, 6, 14, 5, 8, 2, 3, 7, 4, 8, 9, 2, 4, 3, 0, 0, 17, 6, 1]}, "mean_frequency_cm-1": 252, "mean_frequency_by_element_cm-1": {"Cu": 114, "Al": 328, "S": 284}, "debye_temperature_of_the_mean_frequency_K": 484, "widest_gap_cm-1": 60, "branch_groups": [{"branches": 16, "range_cm-1": [0, 293], "kinetic_energy_percent": {"S": 47, "Cu": 37, "Al": 16}}, {"branches": 2, "range_cm-1": [316, 370], "kinetic_energy_percent": {"S": 95}}, {"branches": 6, "range_cm-1": [430, 492], "kinetic_energy_percent": {"Al": 56, "S": 44}}], "zero_point_energy_meV_per_atom": 46.9, "vibrational_free_energy_meV_per_atom": {"50 K": 47, "100 K": 44, "200 K": 30, "298 K": 7, "600 K": -104, "1000 K": -308}, "vibrational_entropy_J_per_K_mol_atoms": {"50 K": 2.5, "100 K": 8.0, "200 K": 18.4, "298 K": 26.5, "600 K": 42.6, "1000 K": 55.0}, "isochoric_heat_capacity_J_per_K_mol_atoms": {"50 K": 5.1, "100 K": 11.2, "200 K": 18.6, "298 K": 21.5, "600 K": 24.0, "1000 K": 24.6}, "isochoric_specific_heat_at_298_K_J_per_g_K": 0.557, "mean_on_site_force_constant_N_per_m": {"Cu": 62, "Al": 203, "S": 176}, "rms_displacement_along_one_axis_at_298_K_Å": {"Cu": 0.119, "Al": 0.088, "S": 0.087}, "rms_displacement_along_one_axis_at_0_K_Å": {"Cu": 0.053, "Al": 0.051, "S": 0.049}, "rms_displacement_by_axis_at_298_K_Å": {"Cu": {"c": 0.12, "perpendicular to c": 0.119}, "Al": {"c": 0.086, "perpendicular to c": 0.089}, "S": {"c": 0.088, "perpendicular to c": 0.087}}}, "structure": {"cell": {"a": 5.295, "c": 10.475}, "sites": [["Cu", "4a", 0, 0, 0], ["Al", "4b", 0, 0, 0.5], ["S", "8d", 0.2569, 0.25, 0.125]], "relaxed_in": "r²SCAN", "starting_structure": "a measured one from the Crystallography Open Database"}, "measured": ["The measured highest Raman-active phonon that isn't an LO mode is 446 cm⁻¹, at room temperature, by Raman scattering, on a single crystal (Bairamov et al., Journal of Applied Physics, 1996).", "A measured frequency includes anharmonicity, which a harmonic one leaves out, and a mode that the measurement doesn't see can lie higher."], "ground_state": {"method": "r²SCAN", "program": "dft", "energy_above_hull_meV_per_atom": 0, "magnetic_order": "none"}, "notes_on_the_results": {"notes": ["The zone's boundary is listed only where a wave doubles the cell. The softest mode there has 78% of its kinetic energy on Cu and 20% on S. Cu moves furthest."]}, "run_times": {"this_property": ["r²SCAN single point, 9 runs (8 atoms, 6×6×6 k-mesh): 13 to 25 s each on 4 vCPUs (AMD EPYC), summing to 3.1 min.", "r²SCAN single point, 23 runs (16 atoms, 108 k-points): 10 to 20 s each on 16 vCPUs (AMD EPYC), summing to 5.1 min.", "r²SCAN DFPT permittivity and Born charges with their ground state (8 atoms, 5×5×5 k-mesh, further k-points of its own for the field's response): 13 s on 16 vCPUs (AMD EPYC).", "phonopy, phonon spectrum and thermal properties from given force constants (8 atoms): 2 s on 4 vCPUs (Intel Xeon).", "phonopy, phonon density of states from given force constants (8 atoms): 2 s on 4 vCPUs (AMD EPYC).", "phonopy, phonon dispersion from given force constants (8 atoms): 1 s on 4 vCPUs (Intel Xeon).", "Together these used 98 vCPU-minutes."]}}